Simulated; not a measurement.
{"formula": "MgV2O2(BO3)", "space_group": "Pbam", "property": "effective masses", "method": {"name": "r²SCAN+U without spin–orbit coupling or phonons, as the bare bands' conductivity masses, averaged over each edge's carriers at 300 K", "program": "The DFT code and BoltzTraP2 26.3.1"}, "notes": ["A carrier's mass is the harmonic mean over directions.", "The distance to the next band is the least at one k-point, among the states within 0.1 eV of the edge.", "The moments are held in their order, which a real crystal may have lost at 300 K. Another order, even of nearly the same energy, can halve or double a heavy mass.", "Values are capped at 50 mₑ. A heavier mass is only rough, and the interpolation's noise can make it far too light.", "These masses can depend strongly on the U, and with the same U two codes differed by a quarter in one of our tests. Real carriers in such a crystal may hop as small polarons, which are left out.", "The remaining notes are on the crystal's structure and ground state.", "In our tests on oxides, the gap in r²SCAN with a U missed measured ones by 0.5 eV on average, and was about as often too wide as too narrow.", "r²SCAN+U can choose the wrong magnetic order, or give one to a crystal that really has none."], "caution": "Some of these results are doubtful; see the notes after them.", "values": {"electron_mass_mₑ": 5.7, "electron_masses_by_direction_mₑ": {"along c": 2.2, "along a": 13, "along b": "over 50"}, "electron_density_of_states_mass_mₑ": 7.6, "effective_density_of_conduction_states_at_300_K_per_cm3": 5.3e+20, "distance_to_the_next_conduction_band_of_its_spin_eV": 0.0, "hole_mass_mₑ": 22, "hole_masses_by_direction_mₑ": {"along a": 8.7, "along c": 42, "along b": "over 50"}, "hole_density_of_states_mass_mₑ": 16, "effective_density_of_valence_states_at_300_K_per_cm3": 1.6e+21, "distance_to_the_next_valence_band_of_its_spin_eV": 0.0}, "structure": {"cell": {"a": 9.303, "b": 12.415, "c": 3.015}, "sites": [["Mg", "4g", 0.0019, 0.2785, 0], ["V", "2a", 0, 0, 0], ["V", "2d", 0, 0.5, 0.5], ["V", "4h", 0.2434, 0.1128, 0.5], ["B", "4h", 0.2269, 0.858, 0.5], ["O", "4g", 0.1116, 0.1436, 0], ["O", "4g", 0.1128, 0.5783, 0], ["O", "4h", 0.1249, 0.3554, 0.5], ["O", "4h", 0.1487, 0.7634, 0.5], ["O", "4h", 0.1547, 0.9556, 0.5]], "relaxed_in": "r²SCAN+U (U = 1 eV on V)", "starting_structure": "a guess, made by putting other elements into another crystal's structure, and relaxing or resizing it with learned potentials"}, "ground_state": {"method": "r²SCAN+U", "program": "dft", "energy_above_hull_meV_per_atom": 0, "magnetic_order": "antiferromagnetic"}, "notes_on_the_results": {"notes": ["Electrons: 2.23 mₑ along c, 13.0 along a and 760 along b, with a harmonic mean of 5.71. Their density-of-states mass, with all bands and valleys, is 7.62 mₑ. At the edge's own wavevector, the next band of its spin lies 0.01 eV higher. Among the states within 0.1 eV of the edge, that vertical distance falls to zero.", "Holes: 8.74 mₑ along a, 42.4 along c and 3600 along b, with a harmonic mean of 21.7. Their density-of-states mass, with all bands and valleys, is 15.7 mₑ. Two bands of one spin meet at the edge, to within 5 meV.", "The gap of these bands, 0.33 eV, is well under HSE06's, 1.25, but HSE06 can overstate the gaps of such compounds, so either may be the nearer.", "The real crystal may be a metal, without these band edges.", "The magnetic cell is twice as large as the crystal's primitive cell. That folds the bands, so the next band can be the same one, brought from another wavevector.", "The remaining notes are on the crystal's structure and ground state.", "In its magnetic order, a distortion shifts atoms by up to 0.09 Å, which is averaged out in the structure that is given."], "on_the_method": {"known_error": "We have no test on magnets or on bands as narrow as its electrons' and holes', whose masses depend strongly on the functional and the U, and whose real carriers often hop as small polarons."}}, "run_times": {"this_property": ["r²SCAN+U single point with band energies, 5 runs (72 atoms, 60 k-points, spin-polarised): from 70 s (bands at 1 k-point) to 16 min (bands at 320 k-points) on 16 vCPUs (AMD EPYC), summing to 40 min.", "BoltzTraP2, band interpolation and Boltzmann transport (72 atoms, 16 bands, 119 irreducible k-points): 3 s on 4 vCPUs (AMD EPYC).", "Together these used 11 vCPU-hours."]}}